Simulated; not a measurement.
{"formula": "BaNbAsO6", "space_group": "P312", "property": "band gap", "method": {"name": "HSE06, without phonons or spin–orbit coupling, but for the values that name the coupling", "program": "dft", "known_error": "In our tests on 25 oxides of early transition metals to which it gave 2 to 4 eV, HSE06 missed the measured gap, mostly an edge of absorption, by 0.4 eV on average, and was usually too wide."}, "values": {"band_gap_eV": 3.71, "gap_type": "direct", "valence_top_at": "Γ", "conduction_bottom_at": "Γ", "least_direct_gap_eV": 3.71, "band_gap_with_spin_orbit_eV": 3.7}, "structure": {"cell": {"a": 5.168, "c": 5.723}, "sites": [["Ba", "1a", 0, 0, 0], ["Nb", "1d", "1/3", "2/3", 0.5], ["As", "1f", "2/3", "1/3", 0.5], ["O", "6l", 0.4022, 0.021, 0.3136]], "relaxed_in": "r²SCAN", "starting_structure": "a calculated one from the Alexandria database"}, "ground_state": {"method": "r²SCAN", "program": "dft", "energy_above_hull_meV_per_atom": 74, "band_gap_eV": 2.63, "magnetic_order": "none"}, "notes_on_the_results": {"notes": ["The gap with spin–orbit coupling is HSE06's, less the 0.01 eV that the coupling takes from the gap in r²SCAN on this structure.", "The remaining notes are on the crystal's structure and ground state.", "The crystal lies 74 meV per atom above another structure of this formula, one built by analogy with a form of BaVAsO₆, in space group P2_1/c."]}, "run_times": {"this_property": ["HSE06 single point with band energies (9 atoms, 81 k-points, bands at 4 k-points): 23 s on 16 vCPUs (AMD EPYC).", "r²SCAN+SOC single point with band energies (9 atoms, 81 k-points, with a search for the band edges over many further k-points): 15 s on 16 vCPUs (AMD EPYC).", "Together these used 10 vCPU-minutes.", "Of these, the runs added for a study of the band edges with spin–orbit coupling (methods run: r²SCAN+SOC) used 4.0 vCPU-minutes.", "A calculation may also rest on runs that weren't added for it."]}}